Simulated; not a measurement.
{"formula": "Ba2Pd4In3Sb", "space_group": "P-4m2", "property": "plasma frequency and Fermi velocity", "method": {"name": "r²SCAN", "program": "The DFT code and BoltzTraP2 26.3.1", "known_error": "In our tests on 28 metals, its plasma frequencies missed the measured ones by 13% in the median and were mostly too high, most of all in the magnets Fe and FeSn, at 1.7 and 2.6 times the measured."}, "notes": ["BoltzTraP2 interpolated the bands from 550 irreducible k-points. The sums over the Fermi surface are at 300 K, without spin–orbit coupling. The plasma frequency is Drude's, unscreened. All electrons are taken to have one mean free path λ, which isn't calculated. Correlations that make electrons heavier are left out."], "structure": {"cell": {"a": 4.838, "c": 10.556}, "sites": [["Ba", "2g", 0, 0.5, 0.2422], ["Pd", "1a", 0, 0, 0], ["Pd", "1b", 0.5, 0.5, 0], ["Pd", "2g", 0, 0.5, 0.6226], ["In", "1c", 0.5, 0.5, 0.5], ["In", "2g", 0, 0.5, 0.8829], ["Sb", "1d", 0, 0, 0.5]], "relaxed_in": "r²SCAN", "starting_structure": "a calculated one from the Alexandria database"}, "values": {"plasma_frequency_eV": 3.75, "rms_fermi_velocity_1e5_m_per_s": 5.62, "resistivity_times_mean_free_path_1e-16_ohm_m2": 20.4, "lowest_plasma_frequency_eV": 2.2, "highest_plasma_frequency_eV": 4.33, "resistivity_times_mean_free_path_along_best_axis_1e-16_ohm_m2": 15.3, "resistivity_times_mean_free_path_along_worst_axis_1e-16_ohm_m2": 60.1}, "ground_state": {"method": "r²SCAN", "program": "dft", "energy_above_hull_meV_per_atom": 79, "magnetic_order": "none"}, "notes_on_the_results": {"notes": ["The plasma frequency is 4.33 eV in the ab plane and 2.20 along c, with a root mean square of 3.75. On their own k-mesh, these sums have 0.42 states per eV and atom at the Fermi level.", "The resistivity times λ is 15.3 × 10⁻¹⁶ Ω m² in the ab plane and 60.1 along c, with a harmonic mean of 20.4."]}, "run_times": {"this_property": ["r²SCAN single point with band energies (10 atoms, 192 k-points, bands at 40 k-points): 37 s on 4 vCPUs (AMD EPYC).", "r²SCAN single point with band energies, 6 runs (10 atoms, 192 k-points): from 14 s (bands at 93 k-points) to 41 s (bands at 320 k-points) on 16 vCPUs (AMD EPYC), summing to 3.0 min.", "BoltzTraP2, band interpolation and Boltzmann transport, 4 runs (10 atoms, 6 bands): from 3 s (40 irreducible k-points) to 7 s (550 irreducible k-points) on 4 vCPUs (AMD EPYC), summing to 18 s.", "Together these used 52 vCPU-minutes."]}}